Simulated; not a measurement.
{"formula": "U3Si", "space_group": "I4/mcm", "property": "a calculation that gave no result", "of": "relaxed structure and ground state", "method": {"name": "r²SCAN-L", "program": "VASP 6.6.1", "in_general": "The crystal is relaxed with density functional theory in VASP, a plane-wave PAW code, using r²SCAN-L, a meta-GGA functional that takes the density's Laplacian in place of the orbitals' kinetic energy, with spin. DFT starts from a learned potential's guess (PET-MAD or PET-OMat) where that lies near the starting structure, and from the starting structure too where the guess goes far. A few collinear magnetic orders are tried wherever a moment survives, and the relaxation keeps the starting symmetry unless such an order lowers it. All this is at 0 K, for perfectly ordered crystals, without zero-point energy, spin–orbit coupling, a Hubbard U or long-range dispersion forces. VASP gives the energies, forces and stresses, and our own optimiser moves the atoms and the cell, with the stress corrected for the finite cutoff. With moments it converges badly in VASP at these settings. In our tests on 16 small magnets a tenth of its runs failed, and only four crystals had a result after four or more hours on 16 CPUs. Four elements that it doesn't take here converged in it to energies that seem too low by over 0.1 eV per atom, and a compound could do the same."}, "notes": ["Its times may leave out other runs that it had begun."], "structure": {"relaxed_in": null, "starting_structure": "a measured one from the Crystallography Open Database", "before_relaxation": {"space_group": "I4/mcm", "cell": {"a": 6.033, "c": 8.69}, "sites": [["U", "4b", 0, 0.5, 0.25], ["U", "8h", 0.226, 0.726, 0], ["Si", "4a", 0, 0, 0.25]]}}, "notes_on_the_results": {"notes": ["The electrons settled in another state when the bands were calculated."]}, "run_times": {"this_calculation": ["VASP, r²SCAN-L single point, 10 runs (light settings): from 2.7 min (8 atoms, 144 k-points) to 83 min (16 atoms, 72 k-points, spin-polarised) on 4 vCPUs (AMD EPYC), summing to 5.2 h.", "VASP, r²SCAN-L single point, 7 runs (spin-polarised): from 15 min to 53 min (both of those: 16 atoms, 72 k-points, light settings) on 16 vCPUs, summing to 3.3 h.", "The learned potential PET-OMat, finite-difference Hessian to precondition DFT's relaxation, 4 runs (8 atoms): 6 to 21 s each on 4 vCPUs, summing to 50 s.", "VASP, r²SCAN-L relaxation, with its SCF unconverged (8 atoms, 5×5×5 k-mesh, spin-polarised): 58 min on 16 vCPUs (AMD EPYC).", "VASP, check of an input that wasn't run, unfinished: 2 s on 16 vCPUs (AMD EPYC).", "VASP, r²SCAN-L relaxation, 4 runs (8 atoms, spin-polarised): from 38 min (7×7×7 k-mesh, 3 steps) to 2.6 h (7×7×7 k-mesh, 11 steps) on 16 vCPUs (AMD EPYC), summing to 4.8 h.", "VASP, r²SCAN-L single point with band energies, 2 runs (8 atoms, 7×7×7 k-mesh, bands at 94 k-points, spin-polarised): 13 to 22 min each on 16 vCPUs (AMD EPYC).", "Together these used 176 vCPU-hours."]}}